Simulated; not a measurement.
{"formula": "SeF", "space_group": "P1", "property": "refractive index and optical absorption", "method": {"name": "r²SCAN+rVV10 by independent particles, moved to HSE06's gap, without excitons, local fields, phonons or spin–orbit coupling", "program": "dft", "known_error": "In our tests on 54 crystals with direct gaps over 1.2 eV, it missed the refractive index measured below the gap by 3% on average, while Abbe numbers were about a quarter too high, and absorption near the edge was often only half the measured."}, "notes": ["Local fields would lower the index and the absorption most for light polarised perpendicular to its chains.", "The onsets share the error of HSE06's gap. In our tests on 150 semiconductors to which it gave 1 to 4 eV, HSE06 missed the measured gap by 0.3 eV on average, and was up to about 1 eV too narrow in ionic ones.", "Coordinates of k are in the reciprocal axes of the conventional cell.", "The remaining notes are on the crystal's structure and ground state.", "The gap of a halide in r²SCAN+rVV10 is typically 25 to 35% too narrow, by our tests."], "caution": "Some of these results are doubtful; see the notes after them.", "structure": {"cell": {"a": 4.804, "b": 5.07, "c": 7.655, "alpha": 99.57, "beta": 88.65, "gamma": 112.57}, "sites": [["Se", "1a", 0, 0, 0], ["Se", "1a", 0.1944, 0.5827, 0.5298], ["Se", "1a", 0.4647, 0.389, 0.3238], ["Se", "1a", 0.7128, 0.2199, 0.511], ["F", "1a", 0.3394, 0.1681, 0.8889], ["F", "1a", 0.6199, 0.874, 0.0803], ["F", "1a", 0.8264, 0.8786, 0.7907], ["F", "1a", 0.975, 0.3341, 0.0314]], "relaxed_in": "r²SCAN+rVV10", "starting_structure": "a calculated one from the Alexandria database"}, "values": {"refractive_index_at_long_wavelengths": 2.17, "electronic_permittivity": 4.71, "refractive_index_at_589_nm": 2.43, "refractive_index_at_589_nm_by_polarisation": {"at 19° from c": 2.11, "at 27° from b": 2.24, "nearly perpendicular to the bc plane": 2.88}, "birefringence_at_long_wavelengths": 0.537, "birefringence_at_589_nm": 0.766, "abbe_number": null, "onset_of_direct_absorption_at_1_per_μm_eV": 2.45, "onset_above_band_gap_eV": 0.13, "onset_of_direct_absorption_at_10_per_μm_eV": 2.61, "direct_absorption_at_589_nm_per_μm": 0, "efficiency_of_an_ideal_solar_cell_0.5_μm_thick_by_direct_absorption_percent": 12.6}, "ground_state": {"method": "r²SCAN+rVV10", "program": "dft", "energy_above_hull_meV_per_atom": 52, "magnetic_order": "none"}, "notes_on_the_results": {"notes": ["Every transition is moved up by 0.65 eV, which makes the least direct gap 2.44 eV, as in HSE06. The band gap in HSE06 is 2.32 eV, and without phonons nothing is absorbed between the two.", "The transition across r²SCAN+rVV10's least direct gap, at the zone-boundary point k = (0.5, 0, −0.5), is weak: its Kane energy 2|p|²/m is 0.94 eV, as a mean over polarisations. The first transition at that point whose mean Kane energy is 1 eV or more lies 0.34 eV higher.", "Some polarisation reaches 1 per μm at 2.44 eV, and at 2.54 eV all of them do, a spread of 0.11 eV. The first polarisation lies at 33° from b and the last perpendicular to the ab plane, 87° apart.", "Up to 9 eV, the mean ε₂, smoothed by 0.1 eV, has peaks of 4.2 at 3.4 eV, 3.7 at 4.1 eV and 3.6 at 7.0 eV.", "The mean index rises by 0.5631 from 656 to 486 nm, for an Abbe number of 2.5, which doesn't count, since the crystal absorbs at or near those wavelengths.", "Sunlight (AM1.5G) offers 8.6 mA/cm² above the band gap of 2.32 eV, of which a film 500 nm thick on a mirror, with no reflection at its front, absorbs 6.8 by direct transitions. With only the radiative loss of a perfect absorber with that gap, a film's efficiency would be 12.6%.", "Spin–orbit coupling, which is left out, narrows the band gap by 0.10 eV, and may move the onsets by as much.", "The remaining notes are on the crystal's structure and ground state.", "Another structure of this formula, one from Alexandria in space group P1 too but with its atoms arranged differently, lies 19 meV per atom below the crystal."]}, "run_times": {"this_property": ["HSE06 single point with band energies (8 atoms, 75 k-points, bands at 12 k-points): 24 s on 16 vCPUs (AMD EPYC).", "r²SCAN+rVV10 single point with independent-particle optics (8 atoms, 100 k-points, 50-point k-mesh for the optics, 79 bands, k·p interpolation between the k-points): 44 s on 4 vCPUs (AMD EPYC).", "r²SCAN+rVV10 single point with independent-particle optics (8 atoms, 100 k-points, 1 k-point for the optics, 14 empty bands): 41 s on 4 vCPUs (AMD EPYC).", "Together these used 12 vCPU-minutes."]}}